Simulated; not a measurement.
{"formula": "Pr2(CN2)3", "space_group": "C2/m", "property": "band gap", "method": {"name": "HSE06, without phonons or spin–orbit coupling", "program": "our DFT code", "known_error": "In our tests on six semiconductors with 4f electrons in the core, HSE06's gap was narrower than the measured one, mostly an edge of absorption, by 0.35 eV on average and by up to 0.6."}, "notes": ["HSE06's band edges were sought on its k-mesh, at points where the ground state's bands lie at or near their edges, and where its own levels pointed to a narrower gap. So a place that symmetry doesn't fix is usually taken from those bands, and is only rough.", "Real 4f levels can lie within the gap, and absorb light below it.", "Coordinates of k are in the reciprocal axes of the conventional cell.", "The remaining notes are on the crystal's structure and ground state.", "Pr is calculated as trivalent, with its 4f electrons held in the core, so their moment and levels are left out. Its PAW file is pslibrary's, regenerated with an added f projector that was set by agreement with VASP."], "caution": "The crystal's structure or ground state is in some doubt; see the notes after the results.", "values": {"band_gap_eV": 3.57, "gap_type": "indirect", "valence_top_at": "zone-boundary point k = (1, 0, 0)", "conduction_bottom_at": "near k = (1, 0.35, 0)", "least_direct_gap_eV": 3.67, "least_direct_gap_at": "near k = (1, 0.34, 0)"}, "structure": {"cell": {"a": 14.97, "b": 4.014, "c": 5.351, "beta": 96.3}, "sites": [["Pr", "4i", 0.1349, 0, 0.5737], ["C", "2a", 0, 0, 0], ["C", "4i", 0.3277, 0, 0.9044], ["N", "4i", 0.0108, 0, 0.23], ["N", "4i", 0.3109, 0, 0.6723], ["N", "4i", 0.3415, 0, 0.1318]], "relaxed_in": "r²SCAN", "starting_structure": "a calculated one, made by putting other elements into a structure from the Materials Project or the Crystallography Open Database and relaxing it with the learned potential PET-OMat"}, "ground_state": {"method": "r²SCAN", "program": "our DFT code", "energy_above_hull_meV_per_atom": 0, "band_gap_eV": 2.8, "magnetic_order_without_4f_moments": "none"}, "notes_on_the_results": {"notes": ["The remaining notes are on the crystal's structure and ground state.", "Learned potentials relaxed some other structures of this formula and put them higher, and DFT didn't calculate them, so one may still be lower."]}, "run_times": {"this_property": ["Our DFT code, HSE06 single point with band energies (11 atoms, 64 k-points, bands at 5 k-points): 74 s on 16 vCPUs (AMD EPYC)."]}}